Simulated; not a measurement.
{"formula": "NiVTe5", "space_group": "Cmcm", "property": "one free layer's structure and bands, and the energy to peel it off the crystal", "method": {"name": "r²SCAN+rVV10", "program": "dft", "known_error": "In our tests its exfoliation energies lay within the wide scatter of measurements for three crystals and 35% under the one measurement for a fourth, and of gapless layers only graphene has been compared, whose work function it put 0.3 eV too low."}, "notes": ["The layer's values leave out spin–orbit coupling.", "The shortest contact between the crystal's layers is Te–Te.", "The layer was relaxed with about 14 Å of vacuum between its images, keeping its symmetry, and wasn't tested for distortions or unstable vibrations. Its cell is converged to about 0.3% by its stress, with any steps made between relaxations in fixed cells.", "The space group and the ground state are the bulk crystal's, as are the sizes of the errors in the later notes, though their warnings about the method hold for the layer too.", "The remaining notes are on the crystal's structure and ground state.", "r²SCAN+rVV10 can give a metal moments that are too large, or that the real one lacks, and can choose the wrong order."], "caution": "Some of these results are doubtful; see the notes after them.", "structure": {"free_layer": {"layer_group_in_its_standard_setting": "pmma", "cell": {"a": 3.62, "b": 14.82, "gamma": 90.0}, "columns": ["element", "x", "y", "height_Å"], "atoms": [["Ni", 0.5, 0.0, 0.0], ["Ni", 0.5, 0.5, 0.0], ["V", 0.0, 0.25, -0.108], ["V", 0.0, 0.75, 0.108], ["Te", 0.5, 0.25, -2.168], ["Te", 0.0, 0.0777, -1.386], ["Te", 0.0, 0.4223, -1.386], ["Te", 0.5, 0.6472, -1.34], ["Te", 0.5, 0.8528, -1.34], ["Te", 0.5, 0.1472, 1.34], ["Te", 0.5, 0.3528, 1.34], ["Te", 0.0, 0.5777, 1.386], ["Te", 0.0, 0.9223, 1.386], ["Te", 0.5, 0.75, 2.168]], "relaxed_in": "r²SCAN+rVV10"}, "bulk_crystal": {"cell": {"a": 3.633, "b": 12.979, "c": 15.016}, "sites": [["Ni", "4a", 0, 0, 0], ["V", "4c", 0, 0.4865, 0.25], ["Te", "4c", 0, 0.8297, 0.25], ["Te", "8f", 0, 0.0981, 0.1461], ["Te", "8f", 0, 0.3937, 0.0772]], "relaxed_in": "r²SCAN+rVV10", "starting_structure": "a guess, made by putting other elements into another crystal's structure, and relaxing or resizing it with learned potentials"}}, "values": {"exfoliation_energy_meV_per_Å2": 25.6, "exfoliation_energy_meV_per_atom": 100, "layer_band_gap_eV": 0.0, "layer_states_at_fermi_level_per_eV_per_atom": 0.28, "layer_work_function_eV": 4.82, "layer_magnetic_order": "none", "layer_thickness_between_outermost_nuclei_Å": 4.34, "layer_strain_when_freed_percent": {"least": -1.3, "greatest": -0.4}, "layer_spacing_in_the_crystal_Å": 6.49, "shortest_contact_between_layers_Å": 3.84}, "ground_state": {"method": "r²SCAN+rVV10", "program": "dft", "energy_above_hull_meV_per_atom": 77, "magnetic_order": "antiferromagnetic"}, "notes_on_the_results": {"notes": ["The crystal's moments died in the free layer, and its values are without them. A run can lose moments even where they would lower its energy, so the layer may still be magnetic."]}, "run_times": {"this_property": ["r²SCAN+rVV10 single point, 12 runs: from 20 s (14 atoms, 60 k-points, cell with vacuum) to 3.8 min (28 atoms, 320 k-points, spin-polarised) on 16 vCPUs (AMD EPYC), summing to 29 min.", "r²SCAN+rVV10 relaxation in a fixed cell, 4 runs (28 atoms, 32 k-points, cell with vacuum): from 47 s to 56 s (both of those: 5 steps) on 16 vCPUs (AMD EPYC), summing to 3.4 min.", "r²SCAN+rVV10 single point with band energies (14 atoms, 60 k-points, bands at 86 k-points, cell with vacuum): 41 s on 16 vCPUs (AMD EPYC).", "Together these used 8.8 vCPU-hours."]}}